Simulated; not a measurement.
{"formula": "Sr4Nb2O9", "space_group": "Immm", "property": "band gap", "method": {"name": "HSE06, without phonons or spin–orbit coupling, but for the values that name the coupling", "program": "dft"}, "caution": "The crystal's structure or ground state is in some doubt; see the notes after the results.", "structure": {"cell": {"a": 5.892, "b": 8.229, "c": 18.664}, "sites": [["Sr", "4g", 0, 0.2354, 0], ["Sr", "4i", 0, 0, 0.172], ["Sr", "8l", 0, 0.2301, 0.3578], ["Nb", "2b", 0, 0.5, 0.5], ["Nb", "2c", 0.5, 0.5, 0], ["Nb", "4j", 0.5, 0, 0.3375], ["O", "4h", 0, 0.2475, 0.5], ["O", "8l", 0, 0.2758, 0.136], ["O", "8m", 0.2304, 0, 0.4246], ["O", "8m", 0.2509, 0, 0.2746], ["O", "8m", 0.2717, 0, 0.0753]], "relaxed_in": "r²SCAN", "starting_structure": "a calculated one from the Materials Project"}, "values": {"band_gap_eV": 4.36, "gap_type": "direct", "valence_top_at": "Γ", "conduction_bottom_at": "Γ", "least_direct_gap_eV": 4.36, "band_gap_with_spin_orbit_eV": 4.35}, "ground_state": {"method": "r²SCAN", "program": "dft", "energy_above_hull_meV_per_atom": 67, "band_gap_eV": 3.36, "magnetic_order": "none"}, "notes_on_the_results": {"notes": ["The gap with spin–orbit coupling is HSE06's, less the 0.01 eV that the coupling takes from the gap in r²SCAN on this structure.", "The remaining notes are on the crystal's structure and ground state.", "The crystal lies 67 meV per atom above another structure of this formula, one from the Materials Project in space group P6_3/m."], "on_the_method": {"known_error": "In our tests on 35 oxides of early transition metals to which it gave over 4 eV, HSE06's gap was always wider than the measured one, mostly an edge of absorption, by 1.0 eV on average."}}, "run_times": {"this_property": ["HSE06 single point with band energies (30 atoms, 15 k-points, bands at 8 k-points): 39 s on 16 vCPUs (Intel Xeon).", "r²SCAN+SOC single point with band energies (30 atoms, 24 k-points, with a search for the band edges over many further k-points): 28 s on 16 vCPUs (Intel Xeon).", "Together these used 18 vCPU-minutes.", "Of these, the runs added for a study of the band edges with spin–orbit coupling (methods run: r²SCAN+SOC) used 7.5 vCPU-minutes.", "A calculation may also rest on runs that weren't added for it."]}}